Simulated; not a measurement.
{"formula": "C44H32", "space_group": "P-1", "property": "spin–orbit splittings at the band edges", "method": {"name": "r²SCAN with spin–orbit coupling", "program": "dft", "known_error": "In our tests on 11 semiconductors with no atom heavier than tellurium, r²SCAN's split-off energies were typically 5% under the measured ones (in Carrier and Wei, arXiv:cond-mat/0403409), while its gaps are usually too narrow, and its spin splittings have had only one test against measurement (Sakano et al., arXiv:1205.3005)."}, "notes": ["The bands, and so the gap, were made self-consistent with spin–orbit coupling, with no atom moved.", "The crystal has an inversion, which with time reversal keeps every level twofold, so no band's spins are split.", "Coordinates of k are in the reciprocal axes of the conventional cell."], "caution": "The crystal's structure or ground state is in some doubt; see the notes after the results.", "values": {"r²SCAN_gap_without_the_coupling_eV": 1.04, "r²SCAN_gap_with_the_coupling_eV": 1.04, "valence_top_at": "zone-boundary point k = (0.5, 0, 0)", "conduction_bottom_at": "zone-boundary point k = (0.5, 0, −0.5)", "valence_spin_splitting_meV": 0, "valence_spin_splitting_coefficient_α_eV_Å": 0, "conduction_spin_splitting_meV": 0, "conduction_spin_splitting_coefficient_α_eV_Å": 0}, "structure": {"cell": {"a": 8.794, "b": 10.13, "c": 10.087, "alpha": 113.97, "beta": 111.09, "gamma": 100.8}, "sites": [["C", "2i", 0.0186, 0.2888, 0.2267], ["C", "2i", 0.0523, 0.8336, 0.7835], ["C", "2i", 0.0908, 0.429, 0.2464], ["C", "2i", 0.1118, 0.1063, 0.894], ["C", "2i", 0.1254, 0.9734, 0.79], ["C", "2i", 0.149, 0.2434, 0.887], ["C", "2i", 0.1612, 0.5624, 0.2789], ["C", "2i", 0.1908, 0.9768, 0.6779], ["C", "2i", 0.1951, 0.2461, 0.7721], ["C", "2i", 0.2164, 0.1155, 0.6661], ["C", "2i", 0.2241, 0.8522, 0.5787], ["C", "2i", 0.2335, 0.7148, 0.3104], ["C", "2i", 0.2449, 0.8517, 0.4457], ["C", "2i", 0.258, 0.7313, 0.6234], ["C", "2i", 0.2641, 0.1215, 0.5507], ["C", "2i", 0.2722, 0.7287, 0.1935], ["C", "2i", 0.2735, 0.9919, 0.4371], ["C", "2i", 0.313, 0.9991, 0.3151], ["C", "2i", 0.3167, 0.8715, 0.1982], ["C", "2i", 0.3962, 0.8009, 0.805], ["C", "2i", 0.4106, 0.6733, 0.8464], ["C", "2i", 0.4723, 0.5604, 0.7454], ["H", "2i", 0.0618, 0.1004, 0.976], ["H", "2i", 0.1328, 0.3428, 0.9681], ["H", "2i", 0.1365, 0.6454, 0.5935], ["H", "2i", 0.2142, 0.3475, 0.7579], ["H", "2i", 0.2604, 0.6243, 0.0923], ["H", "2i", 0.2906, 0.2283, 0.5465], ["H", "2i", 0.3091, 0.665, 0.5477], ["H", "2i", 0.2813, 0.6088, 0.8258], ["H", "2i", 0.3378, 0.1089, 0.3163], ["H", "2i", 0.3469, 0.8772, 0.1051], ["H", "2i", 0.3661, 0.8853, 0.8899], ["H", "2i", 0.373, 0.4885, 0.6138], ["H", "2i", 0.406, 0.3752, 0.2453], ["H", "2i", 0.4744, 0.1336, 0.1732], ["H", "2i", 0.4992, 0.5189, 0.2103], ["H", "2i", 0.4966, 0.2714, 0.0214]], "relaxed_in": "r²SCAN+rVV10", "starting_structure": "a measured one from the Crystallography Open Database"}, "ground_state": {"method": "r²SCAN+rVV10", "program": "dft", "energy_above_hull_meV_per_atom": 236, "magnetic_order": "none"}, "notes_on_the_results": {"notes": ["Without the coupling, neither edge is a threefold level that lies clear of the other bands, so no split-off energy is given.", "The remaining notes are on the crystal's structure and ground state.", "Its volume ends 6% smaller than in the measured structure from which it began. The calculation leaves out thermal and zero-point expansion.", "In our tests on crystals of molecules, so narrow a gap in r²SCAN+rVV10 was typically 25 to 40% narrower than HSE06's, which may itself be too narrow."]}, "run_times": {"this_property": ["r²SCAN single point, 2 runs (76 atoms): 10 s (18 k-points) and 20 s (64 k-points) on 16 vCPUs (AMD EPYC).", "r²SCAN single point with band energies, 3 runs (76 atoms, 18 k-points): from 12 s (bands at 30 k-points) to 27 s (bands at 60 k-points) on 16 vCPUs, summing to 61 s.", "r²SCAN+SOC single point with band energies (76 atoms, 18 k-points, with a search for the band edges over many further k-points): 26 s on 16 vCPUs (AMD EPYC).", "Together these used 31 vCPU-minutes."]}}